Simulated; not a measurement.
{"formula": "Mg8ZnN6", "space_group": "P6_3/mcm", "property": "quasiparticle band gap", "method": {"name": "G₀W₀ from r²SCAN with the DFT code's correction for the incomplete basis and the self-energy's off-diagonal terms, without phonons or spin–orbit coupling, but for the values that name the coupling", "program": "The DFT code, with the basis correction and the off-diagonal terms from", "known_error": "In our tests on 8 compounds of Zn, G₀W₀ from r²SCAN with the basis correction and the self-energy's diagonal alone missed 4 measured band gaps by 0.3 eV on average (by 11% in the median) and by 0.6 at worst, and was too wide in 3 and too narrow in 1. It lay from 0.13 eV below to 1.20 eV above the 4 measured optical gaps, which excitons can lower, and differed from them by 18% in the median. Spin–orbit coupling was included in those tests. This record also has the off-diagonal terms, which usually narrow the gaps of Zn's oxides. With them and with spin–orbit coupling, in 3 compounds of Zn, G₀W₀ from r²SCAN missed 3 measured band gaps by 0.2 eV on average (by 9% in the median) and by 0.3 at worst, and was too wide in 2 and too narrow in 1."}, "notes": ["For the gap with spin–orbit coupling, each band edge is moved as the coupling moves it in r²SCAN.", "Excitons absorb light below this gap: by some tens of meV in a covalent semiconductor, by up to several tenths of an eV in an oxide, and by 1 to 4 eV where molecular ions or separate groups, such as NO₂⁻ or VO₄³⁻, hold them."], "caution": "Some of these results are doubtful; see the notes after them.", "structure": {"cell": {"a": 5.941, "c": 12.168}, "sites": [["Mg", "4c", "1/3", "2/3", 0.25], ["Mg", "12k", 0.3288, 0, 0.0796], ["Zn", "2a", 0, 0, 0.25], ["N", "2b", 0, 0, 0], ["N", "4d", "1/3", "2/3", 0], ["N", "6g", 0.3304, 0, 0.25]], "relaxed_in": "r²SCAN", "starting_structure": "a calculated one from the Alexandria database"}, "values": {"band_gap_eV": 2.67, "gap_type": "direct, or nearly so", "valence_top_at": "Γ", "conduction_bottom_at": "Γ", "least_direct_gap_eV": 2.67, "numerical_error_eV": 0.25, "quasiparticle_weight_at_valence_top": 0.74, "quasiparticle_weight_at_conduction_bottom": 0.8, "gap_between_the_same_states_in_r²SCAN_eV": 1.53, "gap_between_the_same_states_with_bare_exchange_eV": 9.0, "band_gap_with_spin_orbit_eV": 2.66, "least_direct_gap_with_spin_orbit_eV": 2.66}, "ground_state": {"method": "r²SCAN", "program": "dft", "energy_above_hull_meV_per_atom": 51, "band_gap_eV": 1.53, "magnetic_order": "none"}, "notes_on_the_results": {"notes": ["Other k-points, in another valley or along a flat band, lie so near an edge in energy that whether the gap is direct is too close to tell. Taken at face value, the valence band is 0.01 eV lower at A than at Γ.", "On 18 k-points, with the screening and the empty bands cut off at 100 eV, G₀W₀'s gap is an unconverged 2.29 eV between the two states that form the edges with the basis correction, but before the bands mix. Extrapolating the mesh, from 9 and 18 points, changes that by +0.05 eV. The DFT code's own correction for the incomplete basis, taken from two further runs on that finer mesh, one without it and one with it and with the program's own choice of bands and screening cutoff, changes it by +0.38 eV. The self-energy's off-diagonal terms, which let the bands mix, are from one more run on that mesh, and change the gap by −0.04 eV. The numerical error is about ±0.25 eV, mostly from the basis. The basis's share of that error isn't measured for this crystal, but is taken as 40% of the correction, and at least 0.25 eV. That of the mixing isn't estimated, and is left out.", "Where r²SCAN mixes Zn's filled 3d levels into the valence top, the off-diagonal terms can undo part of that and raise the top, though no second code has checked by how much.", "The weights Z, the gaps between the same states and any remark on the bands' order are for the states before they mix.", "The compact d levels of Zn converge very slowly with the basis in GW, so where they form a band edge, the gap rests on the DFT code's correction for that basis, and may be off by a few tenths of an eV. Its accuracy isn't established for Zn, where the error may be larger.", "Spin–orbit coupling changes r²SCAN's gap by under 0.02 eV.", "The quasiparticle equation is linearised, but for the off-diagonal terms' effect, which is the difference between its roots with and without them. The weights Z are from the runs without the basis correction.", "The DFT code gives the quasiparticle levels and their correction for the basis, and our own scripts extrapolate them in k-points and interpolate them onto a denser mesh of k-points."]}, "run_times": {"this_property": ["G₀W₀@r²SCAN quasiparticle energies with their ground state (30 atoms, 9 k-points, 967 bands, 100 eV screening cutoff): 62 s on 4 vCPUs (Intel Xeon).", "G₀W₀@r²SCAN quasiparticle energies with their ground state (30 atoms, 18 k-points, 967 bands, 100 eV screening cutoff): 15 s on 16 vCPUs (AMD EPYC).", "r²SCAN single point with band energies (30 atoms, 32 k-points, bands at 4 k-points): 26 s on 4 vCPUs (Intel Xeon).", "G₀W₀@r²SCAN quasiparticle energies without the basis correction, with their ground state (30 atoms, 18 k-points, 967 bands, 100 eV screening cutoff): 2.9 min on 4 vCPUs (Intel Xeon).", "G₀W₀@r²SCAN quasiparticle energies with the basis correction, with their ground state (30 atoms, 18 k-points, 613 bands, 101 eV screening cutoff): 2.9 min on 4 vCPUs (Intel Xeon).", "G₀W₀@r²SCAN quasiparticle energies with the basis correction and off-diagonal terms, with their ground state (30 atoms, 18 k-points, 613 bands, 101 eV screening cutoff): 95 s on 4 vCPUs (Intel Xeon).", "r²SCAN+SOC single point with band energies (30 atoms, 32 k-points, with a search for the band edges over many further k-points): 30 s on 16 vCPUs (Intel Xeon).", "Together these used 47 vCPU-minutes."]}}